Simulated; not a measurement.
{"formula": "KBSe4", "space_group": "C2/c", "property": "relaxed structure and formation energy", "method": {"name": "r²SCAN+rVV10", "program": "dft"}, "notes": ["A learned potential took the relaxation's first steps, and DFT finished it. No distortion of lower symmetry was looked for, except any that an order of spins or orbitals brings, so the crystal may be unstable against one.", "The hull is built from a list of measured and predicted phases of these elements, in the same method. Most of those were relaxed by a learned potential and then loosely by DFT, which in a few left the potential's cell as it was.", "A label such as Se1 counts that element's sites, in the structure's order.", "The formation energy is relative to bcc K, α-rhombohedral B and trigonal Se.", "Our list of phases has no other structure of this formula, so none was compared.", "The gap in r²SCAN+rVV10 is typically 20 to 30% too narrow, by our tests."], "structure": {"cell": {"a": 7.373, "b": 14.198, "c": 7.406, "beta": 121.86}, "sites": [["K", "4e", 0, 0.1513, 0.25], ["B", "4e", 0, 0.4632, 0.25], ["Se", "8f", 0.1239, 0.3664, 0.1371], ["Se", "8f", 0.257, 0.4615, 0.9692]], "relaxed_in": "r²SCAN+rVV10", "before_relaxation": {"source": "a calculated one from the Alexandria database", "space_group": "C2/c", "cell": {"a": 7.707, "b": 14.492, "c": 7.645, "beta": 119.91}, "sites": [["K", "4e", 0, 0.1455, 0.25], ["B", "4e", 0, 0.4653, 0.25], ["Se", "8f", 0.135, 0.3708, 0.1543], ["Se", "8f", 0.2422, 0.4648, 0.9645]]}}, "values": {"formation_energy_eV_per_atom": -0.509, "energy_above_hull_meV_per_atom": 48, "cohesive_energy_eV_per_atom": 3.51, "band_gap_eV": 1.45, "gap_is_direct": false, "least_direct_gap_eV": 1.53, "density_g_per_cm3": 3.69, "volume_Å3_per_atom": 27.44, "magnetic_order": "none", "dimensions_of_bonding": 3, "is_polar": false, "nearest_neighbours_Å": {"B–Se": 2.03, "K–Se": 3.3}, "neighbours": {"K": "10 Se (6 at 3.30 to 3.42 and 4 at 3.88 to 3.94 Å) [2 more Se at 4.72 Å]", "B": "4 Se (2 at 2.03 and 2 at 2.06 Å)", "Se1": "1 B at 2.06 Å, 1 Se at 2.37 Å (B–Se–Se 103°) and 3 K (1 at 3.42, 1 at 3.88 and 1 at 3.94 Å)", "Se2": "1 B at 2.03 Å, 1 Se at 2.37 Å (B–Se–Se 104°) and 2 K at 3.30 and 3.39 Å"}, "shortest_distances_of_other_pairs_Å": {"K–B": 3.94}, "lowest_mixture_of_other_formulas": [{"formula": "K2B2Se7", "space_group": "C2/c", "share_of_atoms": 0.917, "formation_energy_eV_per_atom": -0.607, "structure_is_from": "the Materials Project"}, {"formula": "Se", "share_of_atoms": 0.083}], "energy_above_that_mixture_meV_per_atom": 48}, "notes_on_the_results": {"notes": ["No moments survive from a start with parallel spins.", "The band gap is indirect, from Γ to the zone-boundary point k = (0, 1, 0). The least direct gap lies at a point near k = (0, 0.5, 0). Here k is in the reciprocal axes of the conventional cell."], "on_the_method": {"known_error": "On compounds with a large volume per atom in our tests, it missed measured formation enthalpies by 0.06 eV per atom and volumes by 1.7% on average. Its competing phases and elements may have used any of our builds. Put on one zero, their energies agreed within 0.13 meV per atom in nine of ten, but about one magnetic run in fifty ended in another state."}}, "run_times": {"relaxation_and_ground_state": ["The learned potential PET-MAD, first guess at the structure, which DFT may not use (12 atoms): 13 s on 4 vCPUs (AMD EPYC).", "r²SCAN+rVV10 single point (12 atoms, 36 k-points, spin-polarised): 28 s on 4 vCPUs (Intel Xeon).", "r²SCAN+rVV10 single point (12 atoms, 120 k-points): 8 s on 16 vCPUs (Intel Xeon).", "r²SCAN+rVV10 relaxation (12 atoms, 36 k-points, 7 steps): 19 s on 16 vCPUs (Intel Xeon).", "r²SCAN+rVV10 single point with band energies (12 atoms, 36 k-points, bands at 64 k-points): 9 s on 16 vCPUs (Intel Xeon).", "r²SCAN+rVV10 single point with band energies (12 atoms, 36 k-points, bands at 19 k-points): 22 s on 4 vCPUs (Intel Xeon).", "Together these used 14 vCPU-minutes."]}}